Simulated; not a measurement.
{"formula": "Ca2SnMoO6", "space_group": "P2_1/c", "property": "band gap", "method": {"name": "HSE06, without phonons or spin–orbit coupling", "program": "dft", "known_error": "In our one test on a magnet of a 4d or 5d metal HSE06's gap was about 2 eV wider than the measured one, and in 44 magnetic insulators of 3d metals it missed by 0.7 eV on average."}, "notes": ["The least direct gap is taken within one spin.", "HSE06's band edges were sought on its k-mesh, at points where the ground state's bands lie at or near their edges, and where its own levels pointed to a narrower gap. So a place that symmetry doesn't fix is usually taken from those bands, and is only rough.", "Spin–orbit coupling, which is left out, may change this gap.", "Coordinates of k are in the reciprocal axes of the conventional cell.", "The remaining notes are on the crystal's structure and ground state.", "r²SCAN can choose the wrong magnetic order, or give one to a crystal that really has none."], "caution": "Some of these results are doubtful; see the notes after them.", "structure": {"cell": {"a": 5.463, "b": 5.714, "c": 9.493, "beta": 124.65}, "sites": [["Ca", "4e", 0.2653, 0.0546, 0.7497], ["Sn", "2a", 0, 0, 0], ["Mo", "2d", 0.5, 0, 0.5], ["O", "4e", 0.1536, 0.0389, 0.2548], ["O", "4e", 0.2519, 0.6975, 0.05], ["O", "4e", 0.3552, 0.1972, 0.0544]], "relaxed_in": "r²SCAN", "starting_structure": "a calculated one from the Alexandria database"}, "values": {"band_gap_eV": 1.73, "gap_type": "indirect, but nearly direct", "valence_top_at": "near k = (0.24, 0, −0.48)", "conduction_bottom_at": "zone-boundary point k = (0.5, 0, 0)", "least_direct_gap_eV": 1.76, "least_direct_gap_at": "zone-boundary point k = (0.5, 0, 0)", "band_gap_with_spin_orbit_eV": null}, "ground_state": {"method": "r²SCAN", "program": "dft", "energy_above_hull_meV_per_atom": 87, "band_gap_eV": 0.39, "band_gap_with_spin_orbit_eV": 0.39, "magnetic_order": "ferromagnetic"}, "notes_on_the_results": {"notes": ["Both edges belong to the majority spin.", "HSE06 can hold up moments and open a false gap in a compound of a 4d or 5d metal that is really a metal, as many ruthenates and molybdates are.", "HSE06 with spin–orbit coupling isn't set up here for magnets. The change that the coupling makes in r²SCAN would leave a gap of 1.73 eV, but what it does to this partly filled shell there needn't hold in HSE06."]}, "run_times": {"this_property": ["HSE06 single point with band energies (20 atoms, 36 k-points, bands at 9 k-points, spin-polarised): 93 s on 16 vCPUs (AMD EPYC)."]}}